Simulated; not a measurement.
{"formula": "CuAlGeS4", "space_group": "I-4", "property": "Seebeck coefficient against doping and temperature", "of": {"carriers": "holes"}, "method": {"name": "Boltzmann equation at a constant relaxation time, on HSE06's bands with spin–orbit coupling, as our own script fitted them to its levels and r²SCAN's", "program": "The DFT code and BoltzTraP2 26.3.1", "known_error": "In our only tests with gaps over 1 eV in r²SCAN, on three oxides and TiCoSb, whose gaps reach 2.2 eV, it fell short of all 14 measured coefficients, typically by a third."}, "notes": ["BoltzTraP2 interpolated the bands from 326 k-points that symmetry leaves distinct, and misses further points near the edges by about 2 meV.", "Each mass is that of one parabolic band with as many holes and the same conductivity or Seebeck coefficient.", "The values without an axis are for grains of all orientations side by side.", "While one sign of carrier conducts, the coefficient depends on how the relaxation time changes with energy, and not on its length. The second set of values has scattering in proportion to the density of states, which in doped crystals missed measurements by more, nearly always falling short, and sometimes had the wrong sign.", "Doping only moves the Fermi level in the static crystal's bands, which is crude at 10²¹ per cm³. Phonon drag and polarons are left out, and whether the crystal can be so doped or so heated isn't calculated.", "The remaining notes are on the crystal's structure and ground state.", "r²SCAN puts Cu's and Ag's filled d levels too high, so such a compound's gap is typically 0.6 to 1.1 eV too narrow, and can close."], "caution": "Some of these results are doubtful; see the notes after them.", "values": {"net_doping_per_cm3": [1e+18, 1e+19, 1e+20, 1e+21], "seebeck_coefficient_microvolt_per_K": {"300 K": [673, 476, 289, 139], "600 K": [790, 591, 394, 206], "900 K": [833, 634, 436, 241]}, "seebeck_coefficient_with_scattering_by_density_of_states_microvolt_per_K": {"300 K": [527, 332, 157, 49], "600 K": [682, 484, 290, 124], "900 K": [760, 562, 366, 182]}, "seebeck_coefficient_by_axis_microvolt_per_K": {"a": {"300 K": [676, 478, 290, 140], "600 K": [792, 594, 397, 209], "900 K": [838, 639, 441, 246]}, "c": {"300 K": [670, 473, 287, 137], "600 K": [784, 586, 388, 200], "900 K": [823, 625, 426, 230]}}, "conductivity_over_relaxation_time_1e18_per_ohm_m_s": {"300 K": [0.021, 0.2, 2.0, 17], "600 K": [0.014, 0.14, 1.4, 13], "900 K": [0.011, 0.11, 1.1, 10]}, "conductivity_over_relaxation_time_by_axis_1e18_per_ohm_m_s": {"a": {"300 K": [0.02, 0.2, 1.9, 16], "600 K": [0.014, 0.14, 1.4, 13], "900 K": [0.011, 0.11, 1.1, 10]}, "c": {"300 K": [0.022, 0.22, 2.1, 17], "600 K": [0.015, 0.15, 1.4, 13], "900 K": [0.011, 0.11, 1.1, 9.9]}}, "fermi_level_below_the_valence_band_top_eV": {"300 K": [-0.12, -0.06, 0.0, 0.09], "600 K": [-0.33, -0.21, -0.09, 0.04], "900 K": [-0.57, -0.39, -0.21, -0.02]}, "conductivity_mass_in_electron_masses": {"300 K": [1.4, 1.4, 1.4, 1.7], "600 K": [2.0, 2.0, 2.0, 2.2], "900 K": [2.6, 2.6, 2.6, 2.8]}, "seebeck_mass_in_electron_masses": {"300 K": [4.0, 4.1, 4.3, 5.5], "600 K": [5.0, 5.0, 5.0, 5.1], "900 K": [4.6, 4.6, 4.6, 4.5]}, "highest_power_factor_over_relaxation_time_1e10_W_per_m_K2_s": {"300 K": 32, "600 K": 54, "900 K": 58}, "doping_at_that_power_factor_per_cm3": {"300 K": 1e+21, "600 K": 1e+21, "900 K": 1e+21}, "seebeck_coefficient_at_that_power_factor_microvolt_per_K": {"300 K": 139, "600 K": 206, "900 K": 241}, "gap_of_these_bands_eV": 2.97}, "structure": {"cell": {"a": 5.338, "c": 10.031}, "sites": [["Cu", "2a", 0, 0, 0], ["Al", "2b", 0, 0, 0.5], ["Ge", "2c", 0, 0.5, 0.25], ["S", "8g", 0.2452, 0.2498, 0.3719]], "relaxed_in": "r²SCAN", "starting_structure": "a calculated one, made by putting other elements into a structure from the Materials Project or the Crystallography Open Database and relaxing it with the learned potential PET-OMat"}, "ground_state": {"method": "r²SCAN", "program": "dft", "energy_above_hull_meV_per_atom": 0, "magnetic_order": "none"}, "notes_on_the_results": {"notes": ["The bands are r²SCAN's, corrected by a fit to HSE06's own levels at 56 k-points. Near the edges the fit misses a point that is left out of it by about 7 meV, on average.", "The bands have a gap of 2.97 eV, against a gap of 2.05 eV in r²SCAN with spin–orbit coupling.", "Within 0.3 eV of their top, the valence bands have maxima at Γ (one valley), at Γ (one valley, 0.07 eV lower), at Γ (one valley, 0.09 eV lower) and at the zone-boundary point k = (0.5, 0.5, 0) (2 valleys, in one spin–orbit branch, 0.29 eV lower). Here k is in the reciprocal axes of the conventional cell. Valleys with a barrier of under 15 meV between them count as one. Where the coupling parts the spins, a valley that is named for a point may lie beside it.", "The highest power factor is sought among the dopings of 10¹⁷ to 10²¹ per cm³ that give the coefficient the carriers' own sign, and leave the Fermi level within 0.5 eV of the gap. At 300, 600 and 900 K it is still rising at one of those limits."]}, "run_times": {"this_property": ["r²SCAN+SOC single point with band energies, 4 runs (7 atoms, 75 k-points): from 9 s (bands at 39 k-points) to 24 s (bands at 198 k-points) on 16 vCPUs (AMD EPYC), summing to 58 s.", "r²SCAN+SOC single point with band energies, 2 runs (7 atoms, 75 k-points): 11 s (bands at 8 k-points) and 18 s (bands at 16 k-points) on 4 vCPUs (AMD EPYC).", "Gaussian-process model of a hybrid's correction to the bands, 3 runs: 2 to 4 s each on 4 vCPUs (AMD EPYC), summing to 8 s.", "HSE06+SOC single point with band energies, 2 runs (7 atoms, 32 k-points, light settings): 55 s (bands at 20 k-points) and 75 s (bands at 28 k-points) on 16 vCPUs (AMD EPYC).", "BoltzTraP2, band interpolation and Boltzmann transport (7 atoms, 16 bands, 326 irreducible k-points): 8 s on 4 vCPUs (AMD EPYC).", "BoltzTraP2, band interpolation and search for valleys (7 atoms, 16 bands, 326 irreducible k-points): 4 s on 4 vCPUs (AMD EPYC).", "Together these used 53 vCPU-minutes."]}}